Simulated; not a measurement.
{"formula": "Cd4BeSe5", "space_group": "I-4", "property": "dielectric response", "method": {"name": "r²SCAN perturbation theory for the field, and r²SCAN+rVV10 finite displacements for the vibrations, at 0 K", "program": "dft", "known_error": "In our tests against measurements, in r²SCAN, electronic permittivities of main-group and closed-shell compounds were typically 4% too high (65 crystals), and static ones under 20 were 4% off (85, mostly measured at room temperature)."}, "notes": ["In our tests on crystals that have gaps under 1.5 eV and no Pb or Bi, the electronic permittivity was up to 40% off.", "The indices and the reflectance, at normal incidence, hold well below the gap and above the vibrations, and the polarisability is by Clausius and Mossotti's relation. A single permittivity is a mean over directions, and the single index and the reflectance follow from the mean electronic permittivity. The principal indices are listed lowest first, and the birefringence is their spread.", "Tensors have x along a and y in the plane of a and b, and a Born tensor is that of the atom at its site's listed position, with a row for each direction of the field. An element's sites are numbered in the structure's order.", "The listed frequencies are harmonic, at Γ and transverse, with each degenerate set given once. Stability away from Γ wasn't calculated.", "The static permittivity is for a cell that keeps its shape, so it leaves out any part from a piezoelectric strain.", "The remaining notes are on the crystal's structure and ground state.", "The gap in r²SCAN+rVV10 is typically 20 to 30% too narrow, by our tests."], "caution": "Some of these results are doubtful; see the notes after them.", "values": {"static_permittivity": 9.75, "electronic_permittivity": 6.37, "ionic_permittivity": 3.38, "refractive_index": 2.52, "principal_refractive_indices": [2.52, 2.52, 2.532], "birefringence": 0.011, "reflectance_below_the_gap": 0.187, "electronic_polarisability_Å3_per_formula_unit": 39.2, "static_permittivity_tensor": [[9.75, 0, 0], [0, 9.75, 0], [0, 0, 9.77]], "electronic_permittivity_tensor": [[6.35, 0, 0], [0, 6.35, 0], [0, 0, 6.41]], "born_charges_e": [{"site": "Cd", "mean": 2.22, "tensor": [[2.15, 0.1, -0.08], [0.08, 2.27, -0.05], [0.12, 0, 2.24]]}, {"site": "Be", "mean": 1.8, "tensor": [[1.8, -0.06, 0], [0.06, 1.8, 0], [0, 0, 1.78]]}, {"site": "Se1", "mean": -2.16, "tensor": [[-2.2, 0.06, 0], [-0.06, -2.2, 0], [0, 0, -2.08]]}, {"site": "Se2", "mean": -2.13, "tensor": [[-2.02, 0.18, 0.11], [0.21, -2.2, -0.18], [0.06, -0.24, -2.16]]}], "infrared_active_frequencies_cm-1": [52, 55, 77, 85, 148, 157, 171, 173, 183, 183, 194, 200, 440, 446], "permittivity_that_each_adds": [0.0, 0.01, 0.18, 0.1, 0.91, 0.59, 0.0, 0.46, 0.41, 0.27, 0.01, 0.0, 0.15, 0.29], "other_optical_frequencies_cm-1": [51, 59, 126, 176, 195, 201], "highest_polar_longitudinal_frequency_cm-1": 462}, "structure": {"cell": {"a": 9.291, "c": 5.929}, "sites": [["Cd", "8g", 0.1036, 0.2903, 0.4995], ["Be", "2a", 0, 0, 0], ["Se", "2c", 0, 0.5, 0.25], ["Se", "8g", 0.085, 0.8198, 0.7844]], "relaxed_in": "r²SCAN+rVV10", "starting_structure": "a calculated one, made by putting other elements into a structure from the Materials Project or the Crystallography Open Database and relaxing it with the learned potential PET-OMat"}, "ground_state": {"method": "r²SCAN+rVV10", "program": "dft", "energy_above_hull_meV_per_atom": 15, "magnetic_order": "none"}, "notes_on_the_results": {"notes": ["The least direct gap is only 1.48 eV in r²SCAN, whose gaps are usually too narrow, so the electronic permittivity and the figures that follow from it may be too large. In our tests r²SCAN's ε∞ was 7% above measurement in GaAs, but 29% in Cu₂O, whose band edge has d states.", "Of the 3.38 that the ions add to the mean permittivity, 0.91 comes from the vibration at 148 cm⁻¹ (kinetic energy 67% Se and 32% Cd), 0.59 from that at 157 cm⁻¹ (53% Se and 45% Cd) and 0.46 from that at 173 cm⁻¹ (78% Se and 22% Cd). The lowest vibration that adds 0.1 or more is at 77 cm⁻¹ (69% Cd and 29% Se), and adds 0.18. The polar vibrations' mean frequency, weighted by what each adds and taken over inverse squares, is 151 cm⁻¹.", "The lowest optical vibration's kinetic energy is 72% Cd and 28% Se, and the highest one's 95% Be."]}, "run_times": {"this_property": ["r²SCAN+rVV10 finite-difference Γ-point phonons with their ground state (10 atoms, 96 k-points): 97 s on 16 vCPUs (AMD EPYC).", "r²SCAN DFPT permittivity and Born charges with their ground state (10 atoms, 96 k-points, 8×8×8 k-mesh for the density and further k-points of its own for the field's response): 92 s on 16 vCPUs (AMD EPYC).", "Together these used 50 vCPU-minutes."]}}